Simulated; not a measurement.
{"formula": "CaNi4Au8", "space_group": "I4/mmm", "property": "orbital make-up of the electronic states", "method": {"name": "r²SCAN, with Löwdin's projections of the states", "program": "our DFT code", "known_error": "In our tests on 61 crystals, our DFT code and VASP agreed within 0.05 eV on a centre and 1 point on a share nine times in ten, but another choice of orbitals often changes a share by 10 to 60% of itself, and typically moves a centre by 0.1 eV, or by 0.3 for an early metal's d and 0.7 for a metal's p."}, "notes": ["Our DFT code projects the states on free atoms' orbitals, made orthogonal by Löwdin's method, and our own script averages over energy, so counts and shares are approximate.", "A shell's centre is the mean energy of the middle 80% of its filled states, over all its element's atoms, and its marks are the means around their 10% and 90% points. Its count includes its share of the bonds, so a formally empty shell has one too.", "Energies are from the Fermi level, and states are counted down to −12 eV. A shell may have gaps between its marks, so its centre is a mean and needn't be a level. Weight in a distant band can pull a mark far out, and the centre too.", "Densities of states are of both spins, and are converged to about 5%, except beside narrow peaks and in dips. Those at the Fermi level are averaged over about 0.1 eV, so beside a steep edge they take in its tail.", "The rest of the states lies in shells that aren't named, such as most elements' outer s, or in no orbital, as between the atoms. Most metals' empty p shells aren't projected on, so their neighbours' counts and shares take in part of that weight.", "The empty d shell of Ca is projected on for the shares, and not for the counts.", "The d shell of Ca is wide enough to take in part of the neighbours' states, so its weight at the Fermi level can be too high.", "These states are calculated without spin–orbit coupling, which would split Au 5d."], "caution": "The crystal's structure or ground state is in some doubt; see the notes after the results.", "values": {"filled_shells": {"Ni 3d": {"electrons_per_atom": 8.9, "centre_eV": -1.3, "lower_mark_eV": -3.5, "upper_mark_eV": -0.4}, "Au 5d": {"electrons_per_atom": 9.7, "centre_eV": -4.54, "lower_mark_eV": -6.2, "upper_mark_eV": -2.3}}, "states_at_the_fermi_level_per_eV_per_atom": 0.58, "mean_states_per_eV_per_atom_in_ranges_from_the_fermi_level": {"−1.5 to 0 eV": 1.52, "−0.3 to 0 eV": 0.75, "0 to 0.3 eV": 0.53, "0 to 1.5 eV": 0.37}, "shares_at_the_fermi_level_percent": {"Ni 3d": 63, "Au 5d": 12, "Ca 3d": 2, "the rest": 23}, "states_at_the_fermi_level_per_eV_per_atom_of_its_element": {"Ca 3d": 0.13, "Ni 3d": 1.19, "Au 5d": 0.12}}, "structure": {"cell": {"a": 8.999, "c": 5.221}, "sites": [["Ca", "2a", 0, 0, 0], ["Ni", "8f", 0.25, 0.25, 0.25], ["Au", "8i", 0.3319, 0, 0], ["Au", "8j", 0.2781, 0.5, 0]], "relaxed_in": "r²SCAN", "starting_structure": "a calculated one from the Alexandria database"}, "ground_state": {"method": "r²SCAN", "program": "our DFT code", "energy_above_hull_meV_per_atom": 52, "magnetic_order": "antiferromagnetic", "kind_of_order_is_decided_in_this_method": false}, "notes_on_the_results": {"notes": ["Within 1.5 eV of the Fermi level the density of states, per eV and atom and averaged over about 0.1 eV, is highest (2.46) at −0.90 eV. It stays above half of that from −1.73 to −0.53 eV, which reaches beyond those 1.5 eV. Within 1.5 eV of the Fermi level it is lowest (0.27) at +1.20 eV.", "The remaining notes are on the crystal's structure and ground state.", "The magnetic order is undecided, since the lowest states are too close to rank with confidence. DFT often gives a metal weak moments that the real one lacks, so this one's may not be real."]}, "run_times": {"this_property": ["Our DFT code, r²SCAN single point with density of states, 4 runs (26 atoms, 832-point k-mesh for the density of states, spin-polarised): from 7.6 min to 11 min (both of those: 112 k-points) on 16 vCPUs (AMD EPYC), summing to 39 min.", "Of these, the runs added for the analysis of the shells (methods run: r²SCAN) used 5.7 vCPU-hours.", "Of these, the runs added for the analysis of the Fermi level (methods run: r²SCAN) used 4.8 vCPU-hours.", "A calculation may also rest on runs that weren't added for it."]}}